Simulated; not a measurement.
{"formula": "Ba3Rh", "space_group": "C2/m", "property": "electric field gradients and quadrupole couplings", "method": {"name": "r²SCAN+rVV10", "program": "dft", "known_error": "In our tests on 74 crystals, none a known magnet or with a U, 83 quadrupole couplings lay typically 10% from the measured ones, but small ones can be far off, and in four salts with nearly degenerate d orbitals Fe's Mössbauer splittings were mostly 1.6 to 3 times too large."}, "notes": ["The gradients are for atoms at rest. Vzz is the tensor's principal value of largest size. A coupling is the size of eQVzz/h, for the isotope's tabulated quadrupole moment Q (Stone, IAEA, INDC(NDS)-0833, 2021). A site's number counts its element's sites in the structure's order.", "The gradients are those of the magnetic state, whose order, uneven filling of the orbitals or slight distortion can give a site a gradient or an asymmetry that the structure's symmetry forbids. Where it makes a site's atoms differ, the largest is given. An NQR line leaves out the hyperfine field of that order, which would split it."], "caution": "Some of these results are doubtful; see the notes after them.", "structure": {"cell": {"a": 7.757, "b": 13.459, "c": 7.74, "beta": 109.66}, "sites": [["Ba", "4i", 0.2269, 0, 0.2337], ["Ba", "8j", 0.2496, 0.175, 0.7709], ["Rh", "4g", 0, 0.1669, 0]], "relaxed_in": "r²SCAN+rVV10", "starting_structure": "a guess, made by putting other elements into another crystal's structure, and relaxing or resizing it with learned potentials"}, "values": {"sites": {"Ba1": {"Vzz_1e21_V_per_m2": 3.2, "asymmetry": 0.55, "Vzz_axis": "at 84° to its shortest bond (to Rh)", "isotope": "137Ba", "quadrupole_coupling_size_MHz": 18.2, "highest_NQR_line_MHz": 9.57}, "Ba2": {"Vzz_1e21_V_per_m2": 2.97, "asymmetry": 0.6, "Vzz_axis": "at 78° to its shortest bond (to Rh)", "isotope": "137Ba", "quadrupole_coupling_size_MHz": 17.0, "highest_NQR_line_MHz": 8.98}, "Rh": {"Vzz_1e21_V_per_m2": -1.82, "asymmetry": 0.18}}}, "ground_state": {"method": "r²SCAN+rVV10", "program": "dft", "energy_above_hull_meV_per_atom": 0, "magnetic_order": "ferromagnetic", "kind_of_order_is_decided_in_this_method": false}, "notes_on_the_results": {"notes": ["At Rh, a coarser mesh of k-points may change the gradient by up to a quarter, or by 0.04 × 10²¹ V/m² where it is small.", "The remaining notes are on the crystal's structure and ground state.", "The magnetic order is undecided, since no order with opposed spins was tried. DFT often gives a metal weak moments that the real one lacks, so this one's may not be real."]}, "run_times": {"this_property": ["r²SCAN+rVV10 single point with electric field gradients, with its SCF unconverged (8 atoms, 972 k-points, spin-polarised): 9.2 min on 16 vCPUs (AMD EPYC).", "r²SCAN+rVV10 single point with electric field gradients (8 atoms, 972 k-points, spin-polarised): 14 min on 32 vCPUs (AMD EPYC).", "r²SCAN+rVV10 single point with electric field gradients (8 atoms, 525 k-points, spin-polarised): 15 min on 16 vCPUs (AMD EPYC).", "Together these used 14 vCPU-hours."]}}